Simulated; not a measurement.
{"formula": "Mn2Pd3Al", "space_group": "P2/m", "property": "orbital make-up of the electronic states", "method": {"name": "r²SCAN, with Löwdin's projections of the states", "program": "our DFT code", "known_error": "In our tests on 61 crystals, our DFT code and VASP agreed within 0.05 eV on a centre and 1 point on a share nine times in ten, but another choice of orbitals often changes a share by 10 to 60% of itself, and typically moves a centre by 0.1 eV, or by 0.3 for an early metal's d and 0.7 for a metal's p."}, "notes": ["Our DFT code projects the states on free atoms' orbitals, made orthogonal by Löwdin's method, and our own script averages over energy, so counts and shares are approximate.", "A shell's centre is the mean energy of the middle 80% of its filled states, over all its element's atoms, and its marks are the means around their 10% and 90% points. Its count includes its share of the bonds, so a formally empty shell has one too.", "Energies are from the Fermi level, and states are counted down to −12 eV, or −17 for Al 3p. A shell may have gaps between its marks, so its centre is a mean and needn't be a level. Weight in a distant band can pull a mark far out, and the centre too.", "Densities of states are of both spins, and are converged to about 5%, except beside narrow peaks and in dips. Those at the Fermi level are averaged over about 0.1 eV, so beside a steep edge they take in its tail.", "The rest of the states lies in shells that aren't named, such as most elements' outer s, or in no orbital, as between the atoms. Most metals' empty p shells aren't projected on, so their neighbours' counts and shares take in part of that weight.", "The remaining notes are on the crystal's structure and ground state.", "r²SCAN can give a metal moments that are too large, or that the real one lacks, and can choose the wrong order.", "r²SCAN's large moments on Mn made several metals' volumes over 5% too large in our tests."], "structure": {"cell": {"a": 4.537, "b": 2.869, "c": 6.788, "beta": 98.52}, "sites": [["Mn", "2m", 0.1551, 0, 0.3424], ["Pd", "1b", 0, 0.5, 0], ["Pd", "2n", 0.3559, 0.5, 0.6802], ["Al", "1d", 0.5, 0, 0]], "relaxed_in": "r²SCAN", "starting_structure": "a calculated one from the Alexandria database"}, "values": {"filled_shells": {"Mn 3d": {"electrons_per_atom": 5.4, "centre_eV": -3.66, "lower_mark_eV": -5.3, "upper_mark_eV": -1.9}, "Pd 4d": {"electrons_per_atom": 9.4, "centre_eV": -3.85, "lower_mark_eV": -5.6, "upper_mark_eV": -2.2}, "Al 3p": {"electrons_per_atom": 2.4, "centre_eV": -3.98, "lower_mark_eV": -7.1, "upper_mark_eV": -0.6}}, "states_at_the_fermi_level_per_eV_per_atom": 0.33, "mean_states_per_eV_per_atom_in_ranges_from_the_fermi_level": {"−1.5 to 0 eV": 0.3, "−0.3 to 0 eV": 0.27, "0 to 0.3 eV": 0.35, "0 to 1.5 eV": 0.68}, "shares_at_the_fermi_level_percent": {"Pd 4d": 29, "Al 3p": 25, "Mn 3d": 20, "the rest": 27}, "states_at_the_fermi_level_per_eV_per_atom_of_its_element": {"Mn 3d": 0.19, "Pd 4d": 0.19, "Al 3p": 0.49}}, "ground_state": {"method": "r²SCAN", "program": "our DFT code", "energy_above_hull_meV_per_atom": 16, "magnetic_order": "antiferromagnetic"}, "notes_on_the_results": {"notes": ["Within 1.5 eV of the Fermi level the density of states, per eV and atom and averaged over about 0.1 eV, is highest (1.35) at +1.30 eV. Within 1.5 eV of the Fermi level it is lowest (0.22) at −0.55 eV.", "The remaining notes are on the crystal's structure and ground state.", "The crystal's relaxation began in space group Cmmm with 6 atoms in the primitive cell, and didn't keep that symmetry."]}, "run_times": {"this_property": ["Our DFT code, r²SCAN single point with density of states (12 atoms, 8×8×8 k-mesh, 15×15×15 k-mesh for the density of states, spin-polarised): 1.7 min on 16 vCPUs (AMD EPYC)."]}}